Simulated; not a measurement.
{"material": "amorphous Zr₆₁Al₃₉ oxynitride with 44% N", "family": "amorphous high-κ oxides", "design": {"base": "Zr", "second": "Al", "second_percent": 39, "third": null, "third_percent": 0, "fourth": null, "fourth_percent": 0, "nitrogen": 44}, "nominal_atomic_percent": {"Al": 15.73, "N": 26.25, "O": 33.41, "Zr": 24.6}, "method": "One cell of this glass, which learned potentials quenched from the melt and DFT then relaxed. One cell's values scatter about the glass's. Springs kept the hot anions from pairing. So fast a quench leaves more disorder than a real glass has, and the composition may really crystallise or unmix. VASP then calculated the cells in r²SCAN+rVV10 at one k-point, without spin. A cell counts as relaxed if no force is over 0.15 eV/Å. A learned potential proposes how the ions follow a strain or a field, and directions in which it slides are pinned. That can leave one cell's modulus a fifth too high. The moduli are Voigt's averages, an upper bound. Neighbours are counted within 1.32 times the cation's usual distance to its three nearest anions, and their means are over the cations. The mean bond length averages each kind of bond's median. The formation energy is from the elements' crystals and molecules, whose runs had their own cutoff and k-meshes, with no correction. The electrons' responses are plain r²SCAN's. The spectrum is of independent electrons on a finer mesh, with the empty bands raised by HSE06's shift. Tauc's line is fitted where α is 30,000 to 200,000 per cm, and no gap is given where it ends well below the cells' lowest transitions. The index is at 633 nm, from ε∞ in a finite field, with that spectrum's dispersion.", "check_against_measurements": {"summary": "Against measurements on dense films and bulk glasses of oxides and oxynitrides, this method's mean error, and its root-mean-square error in a change, were: density 1% low and 5% (45 cases); Young's modulus 18% low and 21% (29 cases); index 1% high and 3% (34 cases); dielectric constant κ 3% low and 37% (76 cases); Tauc gap 13% low and 23% (31 cases, and 1 with no value). Over amorphous materials of all sorts, they were 1% high and 2% for 50 bond lengths, and 1% high and 13% for 53 coordination numbers. No formation energy or thermal conductivity was compared.", "properties": {"density": {"bar": "met", "least_change_taken_as_resolved": "12%"}, "Young's modulus": {"bar": "missed, with an error in a change of 21% (23% among films), against a bar of 11% and 64% for predicting no change", "least_change_taken_as_resolved": "26%"}, "refractive index": {"bar": "missed, with an error in a change of 4.1% among films, against a bar of 3.5% and 19% for predicting no change", "least_change_taken_as_resolved": "7%"}, "dielectric constant κ": {"bar": "missed, with an error in a change of 37% (45% among films), against a bar of 15% and 90% for predicting no change", "least_change_taken_as_resolved": "57%"}, "Tauc gap": {"bar": "missed, with an error in a change of 23%, against a bar of 9% and 39% for predicting no change", "least_change_taken_as_resolved": "26%"}, "mean bond length": {"bar": "missed, with an error in a change of 2.7% among films, against a bar of 2% and 22% for predicting no change", "least_change_taken_as_resolved": "4%"}, "mean coordination number": {"bar": "missed, with an error in a change of 13% (15% among films), against a bar of 10% and 69% for predicting no change", "least_change_taken_as_resolved": "17%"}}}, "known_limit": "In the comparison with measurements, five of nine films with much La or Zr had a calculated κ of 1.6 to 1.8 times the measured one, though two of LaLuO₃ had a third too little. So a rise in κ that comes from adding either may not be real.", "atoms_in_the_cell": {"Al": 16, "N": 26, "O": 33, "Zr": 24}, "density_g_per_cm3": 4.757, "youngs_modulus_gpa": 119.474, "mean_coordination": 5.125, "mean_bond_length_angstrom": 2.036, "formation_energy_ev_per_atom": -2.575, "static_dielectric_constant": 22.168, "refractive_index": 2.321, "tauc_gap_ev": 3.398, "bulk_modulus_gpa": 119.619, "shear_modulus_gpa": 44.796, "electronic_dielectric_constant": 5.094, "hse06_gap_between_levels_at_gamma_ev": 3.762, "failures": [], "structure_from_the_learned_potential": {"cubic_cell_side_angstrom": 10.703, "positions_angstrom": {"Al": [[7.754, 7.806, 10.173], [1.773, 7.311, 3.644], [0.577, 10.012, 3.438], [0.406, 3.367, 7.579], [5.384, 9.211, 0.438], [8.617, 2.255, 9.049], [4.608, 0.744, 5.971], [10.434, 5.168, 3.267], [1.211, 4.632, 5.544], [2.836, 4.436, 2.992], [2.812, 6.941, 0.601], [9.133, 4.946, 5.523], [4.893, 6.34, 2.885], [1.921, 1.641, 4.92], [7.06, 2.601, 6.352], [1.291, 9.18, 1.036]], "N": [[2.146, 10.244, 2.419], [3.042, 1.393, 0.144], [2.588, 5.424, 6.649], [7.353, 4.364, 5.741], [0.569, 7.792, 7.391], [3.408, 8.061, 7.432], [5.833, 4.573, 0.079], [0.691, 8.565, 4.564], [1.463, 5.485, 3.831], [1.765, 2.841, 6.355], [9.312, 8.148, 9.382], [8.165, 1.477, 5.279], [6.41, 7.483, 8.919], [3.082, 0.143, 5.107], [5.198, 2.525, 5.933], [0.232, 0.833, 4.446], [3.287, 8.006, 4.454], [4.334, 5.12, 4.253], [7.46, 3.057, 2.603], [10.547, 1.944, 1.558], [6.064, 10.515, 6.778], [3.977, 2.825, 8.858], [10.546, 4.935, 6.819], [10.068, 3.773, 4.392], [0.953, 10.645, 7.519], [6.641, 5.665, 2.787]], "O": [[7.096, 8.846, 0.785], [8.999, 9.745, 6.347], [2.148, 3.757, 1.228], [8.062, 6.574, 0.745], [10.368, 9.456, 1.947], [5.392, 10.02, 9.572], [8.127, 8.735, 4.089], [3.086, 5.785, 9.912], [7.1, 2.328, 8.129], [9.657, 2.348, 7.597], [5.888, 7.51, 6.2], [1.717, 8.169, 10.188], [0.451, 5.481, 9.587], [5.483, 8.04, 2.897], [5.619, 0.295, 4.026], [4.919, 10.368, 1.648], [4.761, 2.851, 2.348], [8.839, 0.639, 9.683], [2.371, 2.691, 3.546], [0.96, 2.85, 9.192], [3.596, 5.76, 1.836], [5.878, 1.802, 0.079], [4.416, 7.737, 0.284], [1.752, 7.609, 1.884], [8.947, 3.406, 10.345], [8.084, 0.502, 2.271], [0.758, 10.521, 10.548], [9.927, 4.905, 1.632], [5.008, 5.278, 7.72], [3.79, 0.465, 7.739], [8.026, 5.332, 8.691], [8.669, 6.684, 6.538], [9.342, 6.334, 4.089]], "Zr": [[10.06, 0.759, 6.338], [4.139, 3.243, 0.295], [7.613, 4.559, 1.077], [0.219, 9.209, 8.95], [0.212, 3.898, 0.214], [9.732, 6.307, 8.388], [9.61, 8.04, 5.381], [6.169, 1.326, 2.045], [4.058, 6.653, 5.745], [9.252, 2.198, 3.453], [6.101, 3.987, 3.977], [6.879, 5.936, 7.184], [3.952, 9.743, 3.423], [5.114, 6.071, 9.731], [2.29, 1.267, 8.997], [3.784, 3.639, 6.993], [1.887, 1.568, 1.802], [7.458, 7.544, 2.516], [5.469, 1.246, 8.826], [5.311, 8.883, 7.813], [2.065, 6.601, 8.228], [2.041, 9.227, 6.256], [7.268, 10.371, 5.135], [9.519, 0.328, 0.822]]}}, "structure_relaxed_by_dft": {"cubic_cell_side_angstrom": 10.704, "positions_angstrom": {"Al": [[7.74, 7.819, 10.15], [1.773, 7.312, 3.655], [0.562, 10.009, 3.455], [0.41, 3.361, 7.604], [5.363, 9.232, 0.418], [8.612, 2.25, 9.066], [4.655, 0.744, 5.887], [10.462, 5.157, 3.29], [1.209, 4.602, 5.54], [2.859, 4.436, 2.996], [2.801, 6.938, 0.589], [9.163, 4.957, 5.555], [4.906, 6.335, 2.856], [1.925, 1.637, 4.931], [7.081, 2.616, 6.35], [1.251, 9.15, 1.05]], "N": [[2.122, 10.235, 2.414], [2.984, 1.41, 0.131], [2.599, 5.406, 6.62], [7.38, 4.375, 5.752], [0.578, 7.79, 7.382], [3.405, 8.033, 7.43], [5.825, 4.579, 0.08], [0.707, 8.573, 4.586], [1.49, 5.486, 3.843], [1.762, 2.817, 6.38], [9.299, 8.158, 9.358], [8.192, 1.501, 5.288], [6.389, 7.495, 8.897], [3.077, 0.139, 5.097], [5.227, 2.534, 5.929], [0.239, 0.845, 4.443], [3.286, 8.011, 4.461], [4.355, 5.128, 4.225], [7.458, 3.067, 2.598], [10.526, 1.916, 1.584], [6.09, 10.509, 6.725], [3.982, 2.805, 8.846], [10.573, 4.94, 6.859], [10.133, 3.767, 4.445], [0.954, 10.655, 7.525], [6.674, 5.689, 2.786]], "O": [[7.079, 8.867, 0.755], [9.014, 9.768, 6.305], [2.132, 3.751, 1.251], [8.055, 6.592, 0.721], [10.339, 9.433, 1.99], [5.404, 10.027, 9.549], [8.128, 8.7, 4.098], [3.091, 5.765, 9.9], [7.115, 2.334, 8.122], [9.677, 2.334, 7.636], [5.883, 7.505, 6.192], [1.701, 8.143, 10.201], [0.44, 5.491, 9.638], [5.464, 8.041, 2.869], [5.582, 0.325, 4.047], [4.896, 10.383, 1.638], [4.741, 2.865, 2.323], [8.759, 0.646, 9.739], [2.384, 2.695, 3.569], [0.979, 2.867, 9.208], [3.601, 5.752, 1.816], [5.857, 1.797, 0.063], [4.397, 7.754, 0.272], [1.747, 7.594, 1.892], [8.957, 3.413, 10.348], [8.047, 0.5, 2.329], [0.676, 10.467, 10.576], [9.923, 4.874, 1.671], [5.02, 5.255, 7.708], [3.818, 0.431, 7.719], [8.013, 5.354, 8.731], [8.678, 6.678, 6.566], [9.402, 6.303, 4.161]], "Zr": [[10.064, 0.778, 6.33], [4.116, 3.271, 0.277], [7.625, 4.579, 1.046], [0.217, 9.203, 8.951], [0.22, 3.9, 0.226], [9.732, 6.298, 8.417], [9.627, 8.024, 5.399], [6.136, 1.35, 2.031], [4.065, 6.636, 5.723], [9.273, 2.242, 3.464], [6.143, 4.018, 3.977], [6.884, 5.95, 7.192], [3.934, 9.741, 3.405], [5.112, 6.086, 9.722], [2.298, 1.28, 8.952], [3.8, 3.621, 6.982], [1.872, 1.562, 1.824], [7.446, 7.584, 2.489], [5.487, 1.248, 8.803], [5.298, 8.903, 7.778], [2.061, 6.576, 8.201], [2.062, 9.235, 6.261], [7.298, 10.385, 5.082], [9.472, 0.289, 0.852]]}}, "run_times": ["melt and quench on the learned potential PET-MAD-S 1.6 (with VASP's single points, to correct its pressure), 6 runs (97 to 102 atoms): 5,882 to 9,170 s each on 4 vCPUs (AMD EPYC, Intel Xeon).", "r²SCAN+rVV10 relaxation in VASP, 6 runs (97 to 102 atoms): 242 to 686 s each on 16 vCPUs (AMD EPYC, Intel Xeon).", "r²SCAN response to a field in VASP, 4 runs (97 to 102 atoms): 1,228 to 1,856 s each on 16 vCPUs (AMD EPYC, Intel Xeon).", "r²SCAN+rVV10 force constants in VASP, 4 runs (97 to 102 atoms): 345 to 913 s each on 16 vCPUs (AMD EPYC, Intel Xeon).", "r²SCAN+rVV10 elastic constants in VASP, 6 runs (97 to 102 atoms): 737 to 1,039 s each on 16 vCPUs (AMD EPYC, Intel Xeon).", "HSE06 levels in VASP, 4 runs (97 to 102 atoms): 193 to 262 s each on 16 vCPUs (AMD EPYC, Intel Xeon).", "r²SCAN optical spectrum in VASP, 4 runs (97 to 102 atoms): 471 to 1,146 s each on 16 vCPUs (AMD EPYC, Intel Xeon)."]}